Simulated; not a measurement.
{"formula": "MgSiAs2", "space_group": "I-42d", "property": "surface energy and band edges", "of": {"face": "(1 0 1)", "terminations": ["half a plane of As, with Mg at 0.65 Å beneath it as cut", "half a plane of As, with Mg at 0.65 Å beneath it as cut"]}, "method": {"name": "r²SCAN on a slab, with HSE06 for the band edges that are marked so", "program": "dft", "known_error": "In our tests on ten faces, ionisation energies were on average 0.4 eV off in HSE06 and 0.8 in r²SCAN, and up to 1.1 and 1.7 too low (MgO), and seven faces' affinities 0.3 and 0.4 eV off on average, and up to 0.9 and 1.2; the surface energy is untested."}, "notes": ["The band edges are the crystal's own, and leave out the face's states in the gap, which either side may hold.", "The cut leaves half of one plane on each side, and a face that ends in a whole plane can have very different values.", "The cut breaks 8.3 Mg–As (2.62 Å) and 2.8 Si–As (2.36 Å) bonds per nm², for the two new faces together.", "The slab's two sides end in the same planes, but their atoms may lie differently, so its energy and stress are their means, and any pair of numbers has one for each.", "The slab is bare and stoichiometric. A learned potential (PET-OMat) chose its cut and starting positions, from which r²SCAN relaxed it, with its middle held. A reconstruction may have been missed.", "The remaining notes are on the crystal's structure and ground state.", "The gap in r²SCAN is typically 20 to 30% too narrow, by our tests."], "caution": "Some of these results are doubtful; see the notes after them.", "structure": {"cell": {"a": 5.917, "c": 10.686}, "sites": [["Mg", "4a", 0, 0, 0], ["Si", "4b", 0, 0, 0.5], ["As", "8d", 0.2865, 0.25, 0.125]], "relaxed_in": "r²SCAN", "starting_structure": "a calculated one from the Materials Project", "slab": {"atoms": 64, "thickness_A": 20.7, "surface_cell": {"a": 6.79, "b": 10.77, "gamma": 98.7}}}, "values": {"mean_surface_energy_J_per_m2": 0.9, "ionisation_energy_eV": [4.83, 4.89], "electron_affinity_eV": [3.3, 3.37], "ionisation_energy_hse06_eV": [5.0, 5.07], "electron_affinity_hse06_eV": [3.2, 3.26], "empty_surface_states_below_conduction_bottom_eV": 0.45, "mean_tensile_surface_stress_averaged_over_directions_N_per_m": 2.3, "outer_atoms_move_out_from_slab_middle_A": [{"As": -0.3}, {"As": -0.3}]}, "ground_state": {"method": "r²SCAN", "program": "dft", "energy_above_hull_meV_per_atom": 0, "magnetic_order": "none"}, "notes_on_the_results": {"notes": ["Relaxing forms new As–As bonds of 2.58 Å.", "It moves Mg atoms by up to 1.2 Å, so the values are of a face that has rearranged, and may no longer end as it was cut.", "Another cut of this face gives 0.93 J/m²."]}, "run_times": {"this_property": ["The learned potential PET-OMat, first guess at the structure, which DFT may not use (8 atoms): 8 s on 4 vCPUs (Intel Xeon).", "The learned potential PET-OMat, screening and relaxations of candidate slabs, 3 runs (at most 128 atoms): from 50 s (1 face) to 6.0 min (13 faces) on 16 vCPUs, summing to 7.7 min.", "r²SCAN relaxation in a fixed cell, 8 runs (cell with vacuum): from 35 s (24 atoms, 9 k-points, 3 steps) to 12 min (64 atoms, 12 k-points, 6 steps) on 16 vCPUs (AMD EPYC), summing to 34 min.", "r²SCAN single point, 9 runs: from 11 s (8 atoms, 54 k-points) to 4.0 min (8 atoms, 1,040 k-points) on 4 vCPUs, summing to 10 min.", "r²SCAN single point, 19 runs: from 12 s (16 atoms, 105 k-points) to 8.3 min (64 atoms, 48 k-points, cell with vacuum) on 16 vCPUs, summing to 30 min.", "r²SCAN single point with band energies, 4 runs (cell with vacuum): from 3.1 min (40 atoms, 9 k-points, bands at 20 k-points) to 5.2 min (64 atoms, 15 k-points, bands at 18 k-points) on 16 vCPUs, summing to 18 min.", "r²SCAN single point with band energies (8 atoms, 75 k-points, bands at 1 k-point): 10 s on 4 vCPUs (Intel Xeon).", "HSE06 single point with band energies (8 atoms, 75 k-points, bands at 3 k-points): 28 s on 16 vCPUs (AMD EPYC).", "HSE06 single point, 4 runs (cell with vacuum): from 1.8 min (24 atoms, 4 k-points) to 1.8 h (48 atoms, 6 k-points) on 16 vCPUs (AMD EPYC), summing to 2.5 h.", "Together these used 65 vCPU-hours.", "These runs were for 6 cuts of its faces together."]}}